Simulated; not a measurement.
{"series": "2 F, at the vacancy that O221 leaves in a stack of amorphous HfO₂ on amorphous Al₂O₃, and in stacks made from the same glass, by the share of Zr among Hf and Zr", "what_changes": "the share of Zr among Hf and Zr, and with it the glass's own bonds and built-in field, as it rearranged when its cations were replaced. So a change between members is partly an accident of this small cell, and needn't have the sign of the mean over a film", "about": "These values are gathered from the members' own records, and the series may have further members that aren't given here. A pair of members is compared in the methods that have both. The methods disagree on it if two put it in opposite orders, each by more than any stated margin, and it's otherwise too close to tell if one is within that margin. Signs are counted likewise. A percentage is null where the mean size is within the margin. Agreement between methods doesn't show that they're right.", "quantities": [{"quantity": "the binding energy against the free atoms or radicals, in eV, with the Fermi level at mid-gap in the material that each member names", "methods_and_checks": [{"for": ["0%: a vacancy of O, with amorphous HfO₂"], "about": "Plane-wave PAW DFT, with waves that fade out about a cutoff of 510 eV and end at 561, the one k-point (¼, ¼, ¼) and 0.01 eV of Gaussian smearing. The meta-GGA r²SCAN and the screened hybrid HSE06 each relaxed all the atoms, at a fixed lattice. The learned potential PET-MAD proposed the forms. Each defect is in its lowest held charge, and a group such as OH is whole unless a note says otherwise. A layer's band edges are calculated apart, in the same functional on a k-mesh, and lined up by the potential at its inner atoms. They are the bulk material's, and lack a thin layer's confinement, though a monolayer's are those of the lone sheet. A crystal's have r²SCAN's shift from spin–orbit coupling, which nothing else has, and a glass's lie in the tails of its bands. Against 10 measured activation energies of H₂'s reaction with dangling bonds and of the H's loss, with zero-point terms, HSE06 was 0.35 eV off on average (16% of their size). That missed our marks, but beat predicting no change between like cases. The others' mean misses were: HISS 0.36 eV (17%), r²SCAN 0.39 eV (18%). At the Si and Ge of a channel, its barriers counted from H₂ in the gas were on average 0.33 eV too low (21%), and its energies to free an H atom 0.48 eV too high (18%). Some of the measured barriers count from H₂ dissolved in the oxide, which could move that first error by 0.1 eV (6%) either way. Those are all in Si, SiGe, SiC or SiO₂, and no other material's, passivant's or step's energy was checked. r²SCAN's anharmonic X–H stretches were on average 2.6% from 12 measured ones, some of them on free surfaces. That failed our check, as it did no better between like cases than predicting no change. Against 10 measured levels of dangling bonds at Si and SiC under SiO₂, HSE06 was 0.58 eV off on average (28% of the gap). That failed our check, as it did no better between like cases than predicting no change. On Si its +1/0 levels were on average 0.31 eV too low (28%), and its 0/−1 levels 0.13 eV too high (12%). On SiC those of a C adatom over a second-layer C, which may not be the measured centre, were 2.01 eV too high (62%). Against 46 measured levels of main-group defects in bulk crystals, placed in the middle of such stacks' channels, HSE06 gave a value for 43, and was 0.13 eV off on average (7% of the gap). That missed our marks, but beat predicting no change between like cases. Against 24 measured levels of transition metals placed likewise, HSE06 was 0.18 eV off on average (13% of the gap). That passed our check. Against 9 measured levels in insulators, which are less surely assigned, HSE06 gave a value for 7, and was 0.54 eV off on average (8% of the insulator's calculated gap), mostly too low. That missed our marks, but beat predicting no change between like cases. Against 36 measured valence offsets at insulators, HSE06 was 0.73 eV off on average (36% of their size), mostly too low. That missed our marks, but beat predicting no change between like cases. HSE06's isotropic hyperfine couplings were a median of 22% from 9 measured ones. That missed our marks, but beat predicting no change between like cases. For amorphous HfO₂ on amorphous Al₂O₃, the HSE06 barrier for electrons from amorphous HfO₂ into amorphous Al₂O₃, as a mean over its interfaces, is 0.35 eV (126%) under the difference of their measured barriers on Si, and has the opposite sign, so which side's band edge is the higher is probably wrong here."}, {"for": ["100%: a vacancy of O, with amorphous ZrO₂"], "about": "Plane-wave PAW DFT, with waves that fade out about a cutoff of 510 eV and end at 561, the one k-point (¼, ¼, ¼) and 0.01 eV of Gaussian smearing. The meta-GGA r²SCAN and the screened hybrid HSE06 each relaxed all the atoms, at a fixed lattice. The learned potential PET-MAD proposed the forms. Each defect is in its lowest held charge, and a group such as OH is whole unless a note says otherwise. A layer's band edges are calculated apart, in the same functional on a k-mesh, and lined up by the potential at its inner atoms. They are the bulk material's, and lack a thin layer's confinement, though a monolayer's are those of the lone sheet. A crystal's have r²SCAN's shift from spin–orbit coupling, which nothing else has, and a glass's lie in the tails of its bands. Against 10 measured activation energies of H₂'s reaction with dangling bonds and of the H's loss, with zero-point terms, HSE06 was 0.35 eV off on average (16% of their size). That missed our marks, but beat predicting no change between like cases. The others' mean misses were: HISS 0.36 eV (17%), r²SCAN 0.39 eV (18%). At the Si and Ge of a channel, its barriers counted from H₂ in the gas were on average 0.33 eV too low (21%), and its energies to free an H atom 0.48 eV too high (18%). Some of the measured barriers count from H₂ dissolved in the oxide, which could move that first error by 0.1 eV (6%) either way. Those are all in Si, SiGe, SiC or SiO₂, and no other material's, passivant's or step's energy was checked. r²SCAN's anharmonic X–H stretches were on average 2.6% from 12 measured ones, some of them on free surfaces. That failed our check, as it did no better between like cases than predicting no change. Against 10 measured levels of dangling bonds at Si and SiC under SiO₂, HSE06 was 0.58 eV off on average (28% of the gap). That failed our check, as it did no better between like cases than predicting no change. On Si its +1/0 levels were on average 0.31 eV too low (28%), and its 0/−1 levels 0.13 eV too high (12%). On SiC those of a C adatom over a second-layer C, which may not be the measured centre, were 2.01 eV too high (62%). Against 46 measured levels of main-group defects in bulk crystals, placed in the middle of such stacks' channels, HSE06 gave a value for 43, and was 0.13 eV off on average (7% of the gap). That missed our marks, but beat predicting no change between like cases. Against 24 measured levels of transition metals placed likewise, HSE06 was 0.18 eV off on average (13% of the gap). That passed our check. Against 9 measured levels in insulators, which are less surely assigned, HSE06 gave a value for 7, and was 0.54 eV off on average (8% of the insulator's calculated gap), mostly too low. That missed our marks, but beat predicting no change between like cases. Against 36 measured valence offsets at insulators, HSE06 was 0.73 eV off on average (36% of their size), mostly too low. That missed our marks, but beat predicting no change between like cases. HSE06's isotropic hyperfine couplings were a median of 22% from 9 measured ones. That missed our marks, but beat predicting no change between like cases."}], "members": [{"member": "0%: a vacancy of O, with amorphous HfO₂", "note": "At mid-gap HSE06 has the charge +2 when bare, and 0 with the passivant. Bare: In HSE06's charge +2 every held start rebonded, so that the defect left the site at which it was made, or spread into the glass. A level to a charge that stayed includes that rearrangement, which needn't be undone when the carrier returns. Bare: In r²SCAN charge +1 lies 1.33 eV lower, by its relaxation alone, once the defect has moved to a site nearby, which isn't counted here. With the passivant: In HSE06 these atoms have left their sites in the clean stack, by up to 2.2 Å: in charge +2, +1 and 0, Hf2. The energies and levels of such a charge include that rearrangement. With the passivant: In HSE06's charge +2 the stack's own anions have bonded to each other (O50–O179), which takes two holes. A level that makes such a bond may be the stack's own, and the search reaches it beside only some defects.", "HSE06": 8.78, "HISS": 8.72, "r²SCAN": 9.98}, {"member": "100%: a vacancy of O, with amorphous ZrO₂", "note": "At mid-gap HSE06 has the charge +2 when bare, and 0 with the passivant. Bare: In HSE06's charge +2 and +1 every held start rebonded, so that the defect left the site at which it was made, or spread into the glass. A level to a charge that stayed includes that rearrangement, which needn't be undone when the carrier returns. Bare: In r²SCAN charge 0 lies 0.98 eV lower, by its relaxation alone, once the defect has moved to a site nearby, which isn't counted here. Bare: In charge −2 the atoms ended in different forms in HSE06 and r²SCAN, so part of their difference is one of structure. With the passivant: In r²SCAN charge +2 lies 0.71 eV lower, by its relaxation alone, once the defect has moved to a site nearby, which isn't counted here. With the passivant: In HSE06 these atoms have left their sites in the clean stack, by up to 2.9 Å: in charge +2 and +1, O179. The energies and levels of such a charge include that rearrangement. With the passivant: In charge +1 the atoms ended in different forms in HSE06 and r²SCAN, so part of their difference is one of structure. With the passivant: In HSE06's charge +2 the stack's own anions have bonded to each other (O179–O226), which takes two holes. A level that makes such a bond may be the stack's own, and the search reaches it beside only some defects.", "HSE06": 7.33, "HISS": 7.3, "r²SCAN": 8.45}], "agreement": {"margin": 0.05, "all methods": {"on_each_member's_sign": {"agree": 2, "disagree": 0}, "on_each_pair's_order": {"agree": 1, "disagree": 0}}, "HISS against HSE06": {"on_each_member's_sign": {"agree": 2, "disagree": 0}, "on_each_pair's_order": {"agree": 1, "disagree": 0}, "mean_difference": -0.045, "mean_absolute_difference_as_percent_of_the_mean_size": 0.6, "mean_absolute_difference_in_changes_between_members_as_percent_of_their_mean_size": 2.1}, "r²SCAN against HSE06": {"on_each_member's_sign": {"agree": 2, "disagree": 0}, "on_each_pair's_order": {"agree": 1, "disagree": 0}, "mean_difference": 1.16, "mean_absolute_difference_as_percent_of_the_mean_size": 14.4, "mean_absolute_difference_in_changes_between_members_as_percent_of_their_mean_size": 5.5}}}, {"quantity": "the energy that passivation takes up, in eV, with atoms exchanged with their elements and the Fermi level at mid-gap in the material that each member names", "methods_and_checks": [{"for": ["0%: a vacancy of O, with amorphous HfO₂"], "about": "Plane-wave PAW DFT, with waves that fade out about a cutoff of 510 eV and end at 561, the one k-point (¼, ¼, ¼) and 0.01 eV of Gaussian smearing. The meta-GGA r²SCAN and the screened hybrid HSE06 each relaxed all the atoms, at a fixed lattice. The learned potential PET-MAD proposed the forms. Each defect is in its lowest held charge, and a group such as OH is whole unless a note says otherwise. A layer's band edges are calculated apart, in the same functional on a k-mesh, and lined up by the potential at its inner atoms. They are the bulk material's, and lack a thin layer's confinement, though a monolayer's are those of the lone sheet. A crystal's have r²SCAN's shift from spin–orbit coupling, which nothing else has, and a glass's lie in the tails of its bands. Against 10 measured activation energies of H₂'s reaction with dangling bonds and of the H's loss, with zero-point terms, HSE06 was 0.35 eV off on average (16% of their size). That missed our marks, but beat predicting no change between like cases. The others' mean misses were: HISS 0.36 eV (17%), r²SCAN 0.39 eV (18%). At the Si and Ge of a channel, its barriers counted from H₂ in the gas were on average 0.33 eV too low (21%), and its energies to free an H atom 0.48 eV too high (18%). Some of the measured barriers count from H₂ dissolved in the oxide, which could move that first error by 0.1 eV (6%) either way. Those are all in Si, SiGe, SiC or SiO₂, and no other material's, passivant's or step's energy was checked. r²SCAN's anharmonic X–H stretches were on average 2.6% from 12 measured ones, some of them on free surfaces. That failed our check, as it did no better between like cases than predicting no change. Against 10 measured levels of dangling bonds at Si and SiC under SiO₂, HSE06 was 0.58 eV off on average (28% of the gap). That failed our check, as it did no better between like cases than predicting no change. On Si its +1/0 levels were on average 0.31 eV too low (28%), and its 0/−1 levels 0.13 eV too high (12%). On SiC those of a C adatom over a second-layer C, which may not be the measured centre, were 2.01 eV too high (62%). Against 46 measured levels of main-group defects in bulk crystals, placed in the middle of such stacks' channels, HSE06 gave a value for 43, and was 0.13 eV off on average (7% of the gap). That missed our marks, but beat predicting no change between like cases. Against 24 measured levels of transition metals placed likewise, HSE06 was 0.18 eV off on average (13% of the gap). That passed our check. Against 9 measured levels in insulators, which are less surely assigned, HSE06 gave a value for 7, and was 0.54 eV off on average (8% of the insulator's calculated gap), mostly too low. That missed our marks, but beat predicting no change between like cases. Against 36 measured valence offsets at insulators, HSE06 was 0.73 eV off on average (36% of their size), mostly too low. That missed our marks, but beat predicting no change between like cases. HSE06's isotropic hyperfine couplings were a median of 22% from 9 measured ones. That missed our marks, but beat predicting no change between like cases. For amorphous HfO₂ on amorphous Al₂O₃, the HSE06 barrier for electrons from amorphous HfO₂ into amorphous Al₂O₃, as a mean over its interfaces, is 0.35 eV (126%) under the difference of their measured barriers on Si, and has the opposite sign, so which side's band edge is the higher is probably wrong here."}, {"for": ["100%: a vacancy of O, with amorphous ZrO₂"], "about": "Plane-wave PAW DFT, with waves that fade out about a cutoff of 510 eV and end at 561, the one k-point (¼, ¼, ¼) and 0.01 eV of Gaussian smearing. The meta-GGA r²SCAN and the screened hybrid HSE06 each relaxed all the atoms, at a fixed lattice. The learned potential PET-MAD proposed the forms. Each defect is in its lowest held charge, and a group such as OH is whole unless a note says otherwise. A layer's band edges are calculated apart, in the same functional on a k-mesh, and lined up by the potential at its inner atoms. They are the bulk material's, and lack a thin layer's confinement, though a monolayer's are those of the lone sheet. A crystal's have r²SCAN's shift from spin–orbit coupling, which nothing else has, and a glass's lie in the tails of its bands. Against 10 measured activation energies of H₂'s reaction with dangling bonds and of the H's loss, with zero-point terms, HSE06 was 0.35 eV off on average (16% of their size). That missed our marks, but beat predicting no change between like cases. The others' mean misses were: HISS 0.36 eV (17%), r²SCAN 0.39 eV (18%). At the Si and Ge of a channel, its barriers counted from H₂ in the gas were on average 0.33 eV too low (21%), and its energies to free an H atom 0.48 eV too high (18%). Some of the measured barriers count from H₂ dissolved in the oxide, which could move that first error by 0.1 eV (6%) either way. Those are all in Si, SiGe, SiC or SiO₂, and no other material's, passivant's or step's energy was checked. r²SCAN's anharmonic X–H stretches were on average 2.6% from 12 measured ones, some of them on free surfaces. That failed our check, as it did no better between like cases than predicting no change. Against 10 measured levels of dangling bonds at Si and SiC under SiO₂, HSE06 was 0.58 eV off on average (28% of the gap). That failed our check, as it did no better between like cases than predicting no change. On Si its +1/0 levels were on average 0.31 eV too low (28%), and its 0/−1 levels 0.13 eV too high (12%). On SiC those of a C adatom over a second-layer C, which may not be the measured centre, were 2.01 eV too high (62%). Against 46 measured levels of main-group defects in bulk crystals, placed in the middle of such stacks' channels, HSE06 gave a value for 43, and was 0.13 eV off on average (7% of the gap). That missed our marks, but beat predicting no change between like cases. Against 24 measured levels of transition metals placed likewise, HSE06 was 0.18 eV off on average (13% of the gap). That passed our check. Against 9 measured levels in insulators, which are less surely assigned, HSE06 gave a value for 7, and was 0.54 eV off on average (8% of the insulator's calculated gap), mostly too low. That missed our marks, but beat predicting no change between like cases. Against 36 measured valence offsets at insulators, HSE06 was 0.73 eV off on average (36% of their size), mostly too low. That missed our marks, but beat predicting no change between like cases. HSE06's isotropic hyperfine couplings were a median of 22% from 9 measured ones. That missed our marks, but beat predicting no change between like cases."}], "members": [{"member": "0%: a vacancy of O, with amorphous HfO₂", "note": "At mid-gap HSE06 has the charge +2 when bare, and 0 with the passivant. Bare: In HSE06's charge +2 every held start rebonded, so that the defect left the site at which it was made, or spread into the glass. A level to a charge that stayed includes that rearrangement, which needn't be undone when the carrier returns. Bare: In r²SCAN charge +1 lies 1.33 eV lower, by its relaxation alone, once the defect has moved to a site nearby, which isn't counted here. With the passivant: In HSE06 these atoms have left their sites in the clean stack, by up to 2.2 Å: in charge +2, +1 and 0, Hf2. The energies and levels of such a charge include that rearrangement. With the passivant: In HSE06's charge +2 the stack's own anions have bonded to each other (O50–O179), which takes two holes. A level that makes such a bond may be the stack's own, and the search reaches it beside only some defects.", "HSE06": -7.22, "HISS": -7.42, "r²SCAN": -8.27}, {"member": "100%: a vacancy of O, with amorphous ZrO₂", "note": "At mid-gap HSE06 has the charge +2 when bare, and 0 with the passivant. Bare: In HSE06's charge +2 and +1 every held start rebonded, so that the defect left the site at which it was made, or spread into the glass. A level to a charge that stayed includes that rearrangement, which needn't be undone when the carrier returns. Bare: In r²SCAN charge 0 lies 0.98 eV lower, by its relaxation alone, once the defect has moved to a site nearby, which isn't counted here. Bare: In charge −2 the atoms ended in different forms in HSE06 and r²SCAN, so part of their difference is one of structure. With the passivant: In r²SCAN charge +2 lies 0.71 eV lower, by its relaxation alone, once the defect has moved to a site nearby, which isn't counted here. With the passivant: In HSE06 these atoms have left their sites in the clean stack, by up to 2.9 Å: in charge +2 and +1, O179. The energies and levels of such a charge include that rearrangement. With the passivant: In charge +1 the atoms ended in different forms in HSE06 and r²SCAN, so part of their difference is one of structure. With the passivant: In HSE06's charge +2 the stack's own anions have bonded to each other (O179–O226), which takes two holes. A level that makes such a bond may be the stack's own, and the search reaches it beside only some defects.", "HSE06": -5.78, "HISS": -6.0, "r²SCAN": -6.74}], "agreement": {"margin": 0.05, "all methods": {"on_each_member's_sign": {"agree": 2, "disagree": 0}, "on_each_pair's_order": {"agree": 1, "disagree": 0}}, "HISS against HSE06": {"on_each_member's_sign": {"agree": 2, "disagree": 0}, "on_each_pair's_order": {"agree": 1, "disagree": 0}, "mean_difference": -0.21, "mean_absolute_difference_as_percent_of_the_mean_size": 3.2, "mean_absolute_difference_in_changes_between_members_as_percent_of_their_mean_size": 1.4}, "r²SCAN against HSE06": {"on_each_member's_sign": {"agree": 2, "disagree": 0}, "on_each_pair's_order": {"agree": 1, "disagree": 0}, "mean_difference": -1.0, "mean_absolute_difference_as_percent_of_the_mean_size": 15.5, "mean_absolute_difference_in_changes_between_members_as_percent_of_their_mean_size": 6.2}}}, {"quantity": "the level +2/+1 with the passivant, in eV over the valence edge of the material that each member names", "methods_and_checks": [{"for": ["0%: a vacancy of O, with amorphous HfO₂"], "about": "Plane-wave PAW DFT, with waves that fade out about a cutoff of 510 eV and end at 561, the one k-point (¼, ¼, ¼) and 0.01 eV of Gaussian smearing. The meta-GGA r²SCAN and the screened hybrid HSE06 each relaxed all the atoms, at a fixed lattice. The learned potential PET-MAD proposed the forms. Each defect is in its lowest held charge, and a group such as OH is whole unless a note says otherwise. A layer's band edges are calculated apart, in the same functional on a k-mesh, and lined up by the potential at its inner atoms. They are the bulk material's, and lack a thin layer's confinement, though a monolayer's are those of the lone sheet. A crystal's have r²SCAN's shift from spin–orbit coupling, which nothing else has, and a glass's lie in the tails of its bands. Against 10 measured activation energies of H₂'s reaction with dangling bonds and of the H's loss, with zero-point terms, HSE06 was 0.35 eV off on average (16% of their size). That missed our marks, but beat predicting no change between like cases. The others' mean misses were: HISS 0.36 eV (17%), r²SCAN 0.39 eV (18%). At the Si and Ge of a channel, its barriers counted from H₂ in the gas were on average 0.33 eV too low (21%), and its energies to free an H atom 0.48 eV too high (18%). Some of the measured barriers count from H₂ dissolved in the oxide, which could move that first error by 0.1 eV (6%) either way. Those are all in Si, SiGe, SiC or SiO₂, and no other material's, passivant's or step's energy was checked. r²SCAN's anharmonic X–H stretches were on average 2.6% from 12 measured ones, some of them on free surfaces. That failed our check, as it did no better between like cases than predicting no change. Against 10 measured levels of dangling bonds at Si and SiC under SiO₂, HSE06 was 0.58 eV off on average (28% of the gap). That failed our check, as it did no better between like cases than predicting no change. On Si its +1/0 levels were on average 0.31 eV too low (28%), and its 0/−1 levels 0.13 eV too high (12%). On SiC those of a C adatom over a second-layer C, which may not be the measured centre, were 2.01 eV too high (62%). Against 46 measured levels of main-group defects in bulk crystals, placed in the middle of such stacks' channels, HSE06 gave a value for 43, and was 0.13 eV off on average (7% of the gap). That missed our marks, but beat predicting no change between like cases. Against 24 measured levels of transition metals placed likewise, HSE06 was 0.18 eV off on average (13% of the gap). That passed our check. Against 9 measured levels in insulators, which are less surely assigned, HSE06 gave a value for 7, and was 0.54 eV off on average (8% of the insulator's calculated gap), mostly too low. That missed our marks, but beat predicting no change between like cases. Against 36 measured valence offsets at insulators, HSE06 was 0.73 eV off on average (36% of their size), mostly too low. That missed our marks, but beat predicting no change between like cases. HSE06's isotropic hyperfine couplings were a median of 22% from 9 measured ones. That missed our marks, but beat predicting no change between like cases. For amorphous HfO₂ on amorphous Al₂O₃, the HSE06 barrier for electrons from amorphous HfO₂ into amorphous Al₂O₃, as a mean over its interfaces, is 0.35 eV (126%) under the difference of their measured barriers on Si, and has the opposite sign, so which side's band edge is the higher is probably wrong here."}, {"for": ["100%: a vacancy of O, with amorphous ZrO₂"], "about": "Plane-wave PAW DFT, with waves that fade out about a cutoff of 510 eV and end at 561, the one k-point (¼, ¼, ¼) and 0.01 eV of Gaussian smearing. The meta-GGA r²SCAN and the screened hybrid HSE06 each relaxed all the atoms, at a fixed lattice. The learned potential PET-MAD proposed the forms. Each defect is in its lowest held charge, and a group such as OH is whole unless a note says otherwise. A layer's band edges are calculated apart, in the same functional on a k-mesh, and lined up by the potential at its inner atoms. They are the bulk material's, and lack a thin layer's confinement, though a monolayer's are those of the lone sheet. A crystal's have r²SCAN's shift from spin–orbit coupling, which nothing else has, and a glass's lie in the tails of its bands. Against 10 measured activation energies of H₂'s reaction with dangling bonds and of the H's loss, with zero-point terms, HSE06 was 0.35 eV off on average (16% of their size). That missed our marks, but beat predicting no change between like cases. The others' mean misses were: HISS 0.36 eV (17%), r²SCAN 0.39 eV (18%). At the Si and Ge of a channel, its barriers counted from H₂ in the gas were on average 0.33 eV too low (21%), and its energies to free an H atom 0.48 eV too high (18%). Some of the measured barriers count from H₂ dissolved in the oxide, which could move that first error by 0.1 eV (6%) either way. Those are all in Si, SiGe, SiC or SiO₂, and no other material's, passivant's or step's energy was checked. r²SCAN's anharmonic X–H stretches were on average 2.6% from 12 measured ones, some of them on free surfaces. That failed our check, as it did no better between like cases than predicting no change. Against 10 measured levels of dangling bonds at Si and SiC under SiO₂, HSE06 was 0.58 eV off on average (28% of the gap). That failed our check, as it did no better between like cases than predicting no change. On Si its +1/0 levels were on average 0.31 eV too low (28%), and its 0/−1 levels 0.13 eV too high (12%). On SiC those of a C adatom over a second-layer C, which may not be the measured centre, were 2.01 eV too high (62%). Against 46 measured levels of main-group defects in bulk crystals, placed in the middle of such stacks' channels, HSE06 gave a value for 43, and was 0.13 eV off on average (7% of the gap). That missed our marks, but beat predicting no change between like cases. Against 24 measured levels of transition metals placed likewise, HSE06 was 0.18 eV off on average (13% of the gap). That passed our check. Against 9 measured levels in insulators, which are less surely assigned, HSE06 gave a value for 7, and was 0.54 eV off on average (8% of the insulator's calculated gap), mostly too low. That missed our marks, but beat predicting no change between like cases. Against 36 measured valence offsets at insulators, HSE06 was 0.73 eV off on average (36% of their size), mostly too low. That missed our marks, but beat predicting no change between like cases. HSE06's isotropic hyperfine couplings were a median of 22% from 9 measured ones. That missed our marks, but beat predicting no change between like cases."}], "members": [{"member": "0%: a vacancy of O, with amorphous HfO₂", "note": "In HSE06 these two charges are never the lowest together. Bare: In HSE06's charge +2 every held start rebonded, so that the defect left the site at which it was made, or spread into the glass. A level to a charge that stayed includes that rearrangement, which needn't be undone when the carrier returns. Bare: In r²SCAN charge +1 lies 1.33 eV lower, by its relaxation alone, once the defect has moved to a site nearby, which isn't counted here. With the passivant: In HSE06 these atoms have left their sites in the clean stack, by up to 2.2 Å: in charge +2, +1 and 0, Hf2. The energies and levels of such a charge include that rearrangement. With the passivant: In HSE06's charge +2 the stack's own anions have bonded to each other (O50–O179), which takes two holes. A level that makes such a bond may be the stack's own, and the search reaches it beside only some defects.", "HSE06": 1.58, "HISS": 2.09, "TASK": 0.49, "r²SCAN": 0.57}, {"member": "100%: a vacancy of O, with amorphous ZrO₂", "note": "In HSE06 these two charges are never the lowest together. Bare: In HSE06's charge +2 and +1 every held start rebonded, so that the defect left the site at which it was made, or spread into the glass. A level to a charge that stayed includes that rearrangement, which needn't be undone when the carrier returns. Bare: In r²SCAN charge 0 lies 0.98 eV lower, by its relaxation alone, once the defect has moved to a site nearby, which isn't counted here. Bare: In charge −2 the atoms ended in different forms in HSE06 and r²SCAN, so part of their difference is one of structure. With the passivant: In r²SCAN charge +2 lies 0.71 eV lower, by its relaxation alone, once the defect has moved to a site nearby, which isn't counted here. With the passivant: In HSE06 these atoms have left their sites in the clean stack, by up to 2.9 Å: in charge +2 and +1, O179. The energies and levels of such a charge include that rearrangement. With the passivant: In charge +1 the atoms ended in different forms in HSE06 and r²SCAN, so part of their difference is one of structure. With the passivant: In HSE06's charge +2 the stack's own anions have bonded to each other (O179–O226), which takes two holes. A level that makes such a bond may be the stack's own, and the search reaches it beside only some defects.", "HSE06": 0.99, "HISS": 1.39, "TASK": 0.09, "r²SCAN": -0.01}], "agreement": {"margin": 0.05, "HISS against HSE06": {"on_each_member's_sign": {"agree": 2, "disagree": 0}, "on_each_pair's_order": {"agree": 1, "disagree": 0}, "mean_difference": 0.455, "mean_absolute_difference_as_percent_of_the_mean_size": 35.4, "mean_absolute_difference_in_changes_between_members_as_percent_of_their_mean_size": 18.6}, "TASK against HSE06": {"on_each_member's_sign": {"agree": 2, "disagree": 0}, "on_each_pair's_order": {"agree": 1, "disagree": 0}, "mean_difference": -0.995, "mean_absolute_difference_as_percent_of_the_mean_size": 77.4, "mean_absolute_difference_in_changes_between_members_as_percent_of_their_mean_size": 32.2}, "r²SCAN against HSE06": {"on_each_member's_sign": {"agree": 1, "disagree": 0, "too_close_to_tell": 1}, "on_each_pair's_order": {"agree": 1, "disagree": 0}, "mean_difference": -1.01, "mean_absolute_difference_as_percent_of_the_mean_size": 78.2, "mean_absolute_difference_in_changes_between_members_as_percent_of_their_mean_size": 1.7}}}, {"quantity": "the level +2/0 with the passivant, in eV over the valence edge of the material that each member names", "methods_and_checks": [{"for": ["0%: a vacancy of O, with amorphous HfO₂"], "about": "Plane-wave PAW DFT, with waves that fade out about a cutoff of 510 eV and end at 561, the one k-point (¼, ¼, ¼) and 0.01 eV of Gaussian smearing. The meta-GGA r²SCAN and the screened hybrid HSE06 each relaxed all the atoms, at a fixed lattice. The learned potential PET-MAD proposed the forms. Each defect is in its lowest held charge, and a group such as OH is whole unless a note says otherwise. A layer's band edges are calculated apart, in the same functional on a k-mesh, and lined up by the potential at its inner atoms. They are the bulk material's, and lack a thin layer's confinement, though a monolayer's are those of the lone sheet. A crystal's have r²SCAN's shift from spin–orbit coupling, which nothing else has, and a glass's lie in the tails of its bands. Against 10 measured activation energies of H₂'s reaction with dangling bonds and of the H's loss, with zero-point terms, HSE06 was 0.35 eV off on average (16% of their size). That missed our marks, but beat predicting no change between like cases. The others' mean misses were: HISS 0.36 eV (17%), r²SCAN 0.39 eV (18%). At the Si and Ge of a channel, its barriers counted from H₂ in the gas were on average 0.33 eV too low (21%), and its energies to free an H atom 0.48 eV too high (18%). Some of the measured barriers count from H₂ dissolved in the oxide, which could move that first error by 0.1 eV (6%) either way. Those are all in Si, SiGe, SiC or SiO₂, and no other material's, passivant's or step's energy was checked. r²SCAN's anharmonic X–H stretches were on average 2.6% from 12 measured ones, some of them on free surfaces. That failed our check, as it did no better between like cases than predicting no change. Against 10 measured levels of dangling bonds at Si and SiC under SiO₂, HSE06 was 0.58 eV off on average (28% of the gap). That failed our check, as it did no better between like cases than predicting no change. On Si its +1/0 levels were on average 0.31 eV too low (28%), and its 0/−1 levels 0.13 eV too high (12%). On SiC those of a C adatom over a second-layer C, which may not be the measured centre, were 2.01 eV too high (62%). Against 46 measured levels of main-group defects in bulk crystals, placed in the middle of such stacks' channels, HSE06 gave a value for 43, and was 0.13 eV off on average (7% of the gap). That missed our marks, but beat predicting no change between like cases. Against 24 measured levels of transition metals placed likewise, HSE06 was 0.18 eV off on average (13% of the gap). That passed our check. Against 9 measured levels in insulators, which are less surely assigned, HSE06 gave a value for 7, and was 0.54 eV off on average (8% of the insulator's calculated gap), mostly too low. That missed our marks, but beat predicting no change between like cases. Against 36 measured valence offsets at insulators, HSE06 was 0.73 eV off on average (36% of their size), mostly too low. That missed our marks, but beat predicting no change between like cases. HSE06's isotropic hyperfine couplings were a median of 22% from 9 measured ones. That missed our marks, but beat predicting no change between like cases. For amorphous HfO₂ on amorphous Al₂O₃, the HSE06 barrier for electrons from amorphous HfO₂ into amorphous Al₂O₃, as a mean over its interfaces, is 0.35 eV (126%) under the difference of their measured barriers on Si, and has the opposite sign, so which side's band edge is the higher is probably wrong here."}, {"for": ["100%: a vacancy of O, with amorphous ZrO₂"], "about": "Plane-wave PAW DFT, with waves that fade out about a cutoff of 510 eV and end at 561, the one k-point (¼, ¼, ¼) and 0.01 eV of Gaussian smearing. The meta-GGA r²SCAN and the screened hybrid HSE06 each relaxed all the atoms, at a fixed lattice. The learned potential PET-MAD proposed the forms. Each defect is in its lowest held charge, and a group such as OH is whole unless a note says otherwise. A layer's band edges are calculated apart, in the same functional on a k-mesh, and lined up by the potential at its inner atoms. They are the bulk material's, and lack a thin layer's confinement, though a monolayer's are those of the lone sheet. A crystal's have r²SCAN's shift from spin–orbit coupling, which nothing else has, and a glass's lie in the tails of its bands. Against 10 measured activation energies of H₂'s reaction with dangling bonds and of the H's loss, with zero-point terms, HSE06 was 0.35 eV off on average (16% of their size). That missed our marks, but beat predicting no change between like cases. The others' mean misses were: HISS 0.36 eV (17%), r²SCAN 0.39 eV (18%). At the Si and Ge of a channel, its barriers counted from H₂ in the gas were on average 0.33 eV too low (21%), and its energies to free an H atom 0.48 eV too high (18%). Some of the measured barriers count from H₂ dissolved in the oxide, which could move that first error by 0.1 eV (6%) either way. Those are all in Si, SiGe, SiC or SiO₂, and no other material's, passivant's or step's energy was checked. r²SCAN's anharmonic X–H stretches were on average 2.6% from 12 measured ones, some of them on free surfaces. That failed our check, as it did no better between like cases than predicting no change. Against 10 measured levels of dangling bonds at Si and SiC under SiO₂, HSE06 was 0.58 eV off on average (28% of the gap). That failed our check, as it did no better between like cases than predicting no change. On Si its +1/0 levels were on average 0.31 eV too low (28%), and its 0/−1 levels 0.13 eV too high (12%). On SiC those of a C adatom over a second-layer C, which may not be the measured centre, were 2.01 eV too high (62%). Against 46 measured levels of main-group defects in bulk crystals, placed in the middle of such stacks' channels, HSE06 gave a value for 43, and was 0.13 eV off on average (7% of the gap). That missed our marks, but beat predicting no change between like cases. Against 24 measured levels of transition metals placed likewise, HSE06 was 0.18 eV off on average (13% of the gap). That passed our check. Against 9 measured levels in insulators, which are less surely assigned, HSE06 gave a value for 7, and was 0.54 eV off on average (8% of the insulator's calculated gap), mostly too low. That missed our marks, but beat predicting no change between like cases. Against 36 measured valence offsets at insulators, HSE06 was 0.73 eV off on average (36% of their size), mostly too low. That missed our marks, but beat predicting no change between like cases. HSE06's isotropic hyperfine couplings were a median of 22% from 9 measured ones. That missed our marks, but beat predicting no change between like cases."}], "members": [{"member": "0%: a vacancy of O, with amorphous HfO₂", "note": "Bare: In HSE06's charge +2 every held start rebonded, so that the defect left the site at which it was made, or spread into the glass. A level to a charge that stayed includes that rearrangement, which needn't be undone when the carrier returns. Bare: In r²SCAN charge +1 lies 1.33 eV lower, by its relaxation alone, once the defect has moved to a site nearby, which isn't counted here. With the passivant: In HSE06 these atoms have left their sites in the clean stack, by up to 2.2 Å: in charge +2, +1 and 0, Hf2. The energies and levels of such a charge include that rearrangement. With the passivant: In HSE06's charge +2 the stack's own anions have bonded to each other (O50–O179), which takes two holes. A level that makes such a bond may be the stack's own, and the search reaches it beside only some defects.", "HSE06": 1.35, "HISS": 1.87, "TASK": 0.39, "r²SCAN": 0.48}, {"member": "100%: a vacancy of O, with amorphous ZrO₂", "note": "Bare: In HSE06's charge +2 and +1 every held start rebonded, so that the defect left the site at which it was made, or spread into the glass. A level to a charge that stayed includes that rearrangement, which needn't be undone when the carrier returns. Bare: In r²SCAN charge 0 lies 0.98 eV lower, by its relaxation alone, once the defect has moved to a site nearby, which isn't counted here. Bare: In charge −2 the atoms ended in different forms in HSE06 and r²SCAN, so part of their difference is one of structure. With the passivant: In r²SCAN charge +2 lies 0.71 eV lower, by its relaxation alone, once the defect has moved to a site nearby, which isn't counted here. With the passivant: In HSE06 these atoms have left their sites in the clean stack, by up to 2.9 Å: in charge +2 and +1, O179. The energies and levels of such a charge include that rearrangement. With the passivant: In charge +1 the atoms ended in different forms in HSE06 and r²SCAN, so part of their difference is one of structure. With the passivant: In HSE06's charge +2 the stack's own anions have bonded to each other (O179–O226), which takes two holes. A level that makes such a bond may be the stack's own, and the search reaches it beside only some defects.", "HSE06": 0.89, "HISS": 1.28, "TASK": 0.0, "r²SCAN": 0.08}], "agreement": {"margin": 0.05, "HISS against HSE06": {"on_each_member's_sign": {"agree": 2, "disagree": 0}, "on_each_pair's_order": {"agree": 1, "disagree": 0}, "mean_difference": 0.455, "mean_absolute_difference_as_percent_of_the_mean_size": 40.6, "mean_absolute_difference_in_changes_between_members_as_percent_of_their_mean_size": 28.3}, "TASK against HSE06": {"on_each_member's_sign": {"agree": 1, "disagree": 0, "too_close_to_tell": 1}, "on_each_pair's_order": {"agree": 1, "disagree": 0}, "mean_difference": -0.925, "mean_absolute_difference_as_percent_of_the_mean_size": 82.6, "mean_absolute_difference_in_changes_between_members_as_percent_of_their_mean_size": 15.2}, "r²SCAN against HSE06": {"on_each_member's_sign": {"agree": 2, "disagree": 0}, "on_each_pair's_order": {"agree": 1, "disagree": 0}, "mean_difference": -0.84, "mean_absolute_difference_as_percent_of_the_mean_size": 75.0, "mean_absolute_difference_in_changes_between_members_as_percent_of_their_mean_size": 13.0}}}, {"quantity": "the level +1/0 with the passivant, in eV over the valence edge of the material that each member names", "methods_and_checks": [{"for": ["0%: a vacancy of O, with amorphous HfO₂"], "about": "Plane-wave PAW DFT, with waves that fade out about a cutoff of 510 eV and end at 561, the one k-point (¼, ¼, ¼) and 0.01 eV of Gaussian smearing. The meta-GGA r²SCAN and the screened hybrid HSE06 each relaxed all the atoms, at a fixed lattice. The learned potential PET-MAD proposed the forms. Each defect is in its lowest held charge, and a group such as OH is whole unless a note says otherwise. A layer's band edges are calculated apart, in the same functional on a k-mesh, and lined up by the potential at its inner atoms. They are the bulk material's, and lack a thin layer's confinement, though a monolayer's are those of the lone sheet. A crystal's have r²SCAN's shift from spin–orbit coupling, which nothing else has, and a glass's lie in the tails of its bands. Against 10 measured activation energies of H₂'s reaction with dangling bonds and of the H's loss, with zero-point terms, HSE06 was 0.35 eV off on average (16% of their size). That missed our marks, but beat predicting no change between like cases. The others' mean misses were: HISS 0.36 eV (17%), r²SCAN 0.39 eV (18%). At the Si and Ge of a channel, its barriers counted from H₂ in the gas were on average 0.33 eV too low (21%), and its energies to free an H atom 0.48 eV too high (18%). Some of the measured barriers count from H₂ dissolved in the oxide, which could move that first error by 0.1 eV (6%) either way. Those are all in Si, SiGe, SiC or SiO₂, and no other material's, passivant's or step's energy was checked. r²SCAN's anharmonic X–H stretches were on average 2.6% from 12 measured ones, some of them on free surfaces. That failed our check, as it did no better between like cases than predicting no change. Against 10 measured levels of dangling bonds at Si and SiC under SiO₂, HSE06 was 0.58 eV off on average (28% of the gap). That failed our check, as it did no better between like cases than predicting no change. On Si its +1/0 levels were on average 0.31 eV too low (28%), and its 0/−1 levels 0.13 eV too high (12%). On SiC those of a C adatom over a second-layer C, which may not be the measured centre, were 2.01 eV too high (62%). Against 46 measured levels of main-group defects in bulk crystals, placed in the middle of such stacks' channels, HSE06 gave a value for 43, and was 0.13 eV off on average (7% of the gap). That missed our marks, but beat predicting no change between like cases. Against 24 measured levels of transition metals placed likewise, HSE06 was 0.18 eV off on average (13% of the gap). That passed our check. Against 9 measured levels in insulators, which are less surely assigned, HSE06 gave a value for 7, and was 0.54 eV off on average (8% of the insulator's calculated gap), mostly too low. That missed our marks, but beat predicting no change between like cases. Against 36 measured valence offsets at insulators, HSE06 was 0.73 eV off on average (36% of their size), mostly too low. That missed our marks, but beat predicting no change between like cases. HSE06's isotropic hyperfine couplings were a median of 22% from 9 measured ones. That missed our marks, but beat predicting no change between like cases. For amorphous HfO₂ on amorphous Al₂O₃, the HSE06 barrier for electrons from amorphous HfO₂ into amorphous Al₂O₃, as a mean over its interfaces, is 0.35 eV (126%) under the difference of their measured barriers on Si, and has the opposite sign, so which side's band edge is the higher is probably wrong here."}, {"for": ["100%: a vacancy of O, with amorphous ZrO₂"], "about": "Plane-wave PAW DFT, with waves that fade out about a cutoff of 510 eV and end at 561, the one k-point (¼, ¼, ¼) and 0.01 eV of Gaussian smearing. The meta-GGA r²SCAN and the screened hybrid HSE06 each relaxed all the atoms, at a fixed lattice. The learned potential PET-MAD proposed the forms. Each defect is in its lowest held charge, and a group such as OH is whole unless a note says otherwise. A layer's band edges are calculated apart, in the same functional on a k-mesh, and lined up by the potential at its inner atoms. They are the bulk material's, and lack a thin layer's confinement, though a monolayer's are those of the lone sheet. A crystal's have r²SCAN's shift from spin–orbit coupling, which nothing else has, and a glass's lie in the tails of its bands. Against 10 measured activation energies of H₂'s reaction with dangling bonds and of the H's loss, with zero-point terms, HSE06 was 0.35 eV off on average (16% of their size). That missed our marks, but beat predicting no change between like cases. The others' mean misses were: HISS 0.36 eV (17%), r²SCAN 0.39 eV (18%). At the Si and Ge of a channel, its barriers counted from H₂ in the gas were on average 0.33 eV too low (21%), and its energies to free an H atom 0.48 eV too high (18%). Some of the measured barriers count from H₂ dissolved in the oxide, which could move that first error by 0.1 eV (6%) either way. Those are all in Si, SiGe, SiC or SiO₂, and no other material's, passivant's or step's energy was checked. r²SCAN's anharmonic X–H stretches were on average 2.6% from 12 measured ones, some of them on free surfaces. That failed our check, as it did no better between like cases than predicting no change. Against 10 measured levels of dangling bonds at Si and SiC under SiO₂, HSE06 was 0.58 eV off on average (28% of the gap). That failed our check, as it did no better between like cases than predicting no change. On Si its +1/0 levels were on average 0.31 eV too low (28%), and its 0/−1 levels 0.13 eV too high (12%). On SiC those of a C adatom over a second-layer C, which may not be the measured centre, were 2.01 eV too high (62%). Against 46 measured levels of main-group defects in bulk crystals, placed in the middle of such stacks' channels, HSE06 gave a value for 43, and was 0.13 eV off on average (7% of the gap). That missed our marks, but beat predicting no change between like cases. Against 24 measured levels of transition metals placed likewise, HSE06 was 0.18 eV off on average (13% of the gap). That passed our check. Against 9 measured levels in insulators, which are less surely assigned, HSE06 gave a value for 7, and was 0.54 eV off on average (8% of the insulator's calculated gap), mostly too low. That missed our marks, but beat predicting no change between like cases. Against 36 measured valence offsets at insulators, HSE06 was 0.73 eV off on average (36% of their size), mostly too low. That missed our marks, but beat predicting no change between like cases. HSE06's isotropic hyperfine couplings were a median of 22% from 9 measured ones. That missed our marks, but beat predicting no change between like cases."}], "members": [{"member": "0%: a vacancy of O, with amorphous HfO₂", "note": "In HSE06 these two charges are never the lowest together. Bare: In HSE06's charge +2 every held start rebonded, so that the defect left the site at which it was made, or spread into the glass. A level to a charge that stayed includes that rearrangement, which needn't be undone when the carrier returns. Bare: In r²SCAN charge +1 lies 1.33 eV lower, by its relaxation alone, once the defect has moved to a site nearby, which isn't counted here. With the passivant: In HSE06 these atoms have left their sites in the clean stack, by up to 2.2 Å: in charge +2, +1 and 0, Hf2. The energies and levels of such a charge include that rearrangement. With the passivant: In HSE06's charge +2 the stack's own anions have bonded to each other (O50–O179), which takes two holes. A level that makes such a bond may be the stack's own, and the search reaches it beside only some defects.", "HSE06": 1.11, "HISS": 1.64, "TASK": 0.29, "r²SCAN": 0.39}, {"member": "100%: a vacancy of O, with amorphous ZrO₂", "note": "In HSE06 these two charges are never the lowest together. Bare: In HSE06's charge +2 and +1 every held start rebonded, so that the defect left the site at which it was made, or spread into the glass. A level to a charge that stayed includes that rearrangement, which needn't be undone when the carrier returns. Bare: In r²SCAN charge 0 lies 0.98 eV lower, by its relaxation alone, once the defect has moved to a site nearby, which isn't counted here. Bare: In charge −2 the atoms ended in different forms in HSE06 and r²SCAN, so part of their difference is one of structure. With the passivant: In r²SCAN charge +2 lies 0.71 eV lower, by its relaxation alone, once the defect has moved to a site nearby, which isn't counted here. With the passivant: In HSE06 these atoms have left their sites in the clean stack, by up to 2.9 Å: in charge +2 and +1, O179. The energies and levels of such a charge include that rearrangement. With the passivant: In charge +1 the atoms ended in different forms in HSE06 and r²SCAN, so part of their difference is one of structure. With the passivant: In HSE06's charge +2 the stack's own anions have bonded to each other (O179–O226), which takes two holes. A level that makes such a bond may be the stack's own, and the search reaches it beside only some defects.", "HSE06": 0.8, "HISS": 1.17, "TASK": -0.08, "r²SCAN": 0.17}], "agreement": {"margin": 0.05, "HISS against HSE06": {"on_each_member's_sign": {"agree": 2, "disagree": 0}, "on_each_pair's_order": {"agree": 1, "disagree": 0}, "mean_difference": 0.45, "mean_absolute_difference_as_percent_of_the_mean_size": 47.1, "mean_absolute_difference_in_changes_between_members_as_percent_of_their_mean_size": 51.6}, "TASK against HSE06": {"on_each_member's_sign": {"agree": 1, "disagree": 1}, "on_each_pair's_order": {"agree": 1, "disagree": 0}, "mean_difference": -0.85, "mean_absolute_difference_as_percent_of_the_mean_size": 89.0, "mean_absolute_difference_in_changes_between_members_as_percent_of_their_mean_size": 19.4}, "r²SCAN against HSE06": {"on_each_member's_sign": {"agree": 2, "disagree": 0}, "on_each_pair's_order": {"agree": 1, "disagree": 0}, "mean_difference": -0.675, "mean_absolute_difference_as_percent_of_the_mean_size": 70.7, "mean_absolute_difference_in_changes_between_members_as_percent_of_their_mean_size": 29.0}}}]}